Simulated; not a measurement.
{"material": "amorphous Zn₀.₇Al₀.₃O₁.₁₅ on GaN", "family": "amorphous insulators on GaN and silicon carbide", "design": {"channel": "GaN", "host": "Zn", "guest": "Al", "share": 0.3, "nitrogen": 0}, "what": "one cell of amorphous Zn₀.₇Al₀.₃O₁.₁₅", "formula": "Al18Zn42O69", "method": "Quenched from the melt with the learned potential PET-MAD, which also gave the vibrations, and relaxed with its cell in r²SCAN (our DFT code). The gap with vibrations is from one snapshot, so its difference from the gap at rest is noisy. A gap is at Γ. It passes over one filled level for every 20 anions, and up to as many empty ones that are spread over fewer than ten atoms. The optical permittivity is from r²SCAN in VASP.", "check_against_measurements": {"summary": "Barriers for holes were compared with 18 photoemission values from three groups, mostly of simple oxides on GaN. A change of insulator within one group's values was 0.63 eV off, against 1.03 eV for predicting no change, but among the metal oxides alone it was hardly better than predicting no change. Barriers for electrons failed the same check (1.6 eV off, no better than no change), and oxynitrides, the interface's own dipole and the other properties are unchecked.", "properties": {"barrier for holes": {"bar": "missed, with an error in a change of 0.63 eV, where 0.5 was allowed and predicting no change gives 1.03", "least_change_taken_as_resolved": "0.65 eV"}}, "failed": {"barrier for electrons": "an error in a change of 1.63 eV, against a bar of 0.50 and 1.60 for predicting no change"}}, "known_limit": "Against 12 measured cases on GaN and SiC, ten of this method's conduction edges were within about 0.8 eV, as often high as low. MgO's was about 3 eV too low, and that of an oxide of Al and Ti 1.5 eV too high. So a change in the barrier for electrons between insulators was no better than predicting none.", "caveats": ["By our own rule, a cell is partly crystallised if its cations' strongest Bragg peak is over half a perfect crystal's. Glassy ones have 0.15 to 0.4 of it, and some lie between.", "The hybrid's gaps of these glasses can miss those of real films by about 2 eV either way. Silica's is 9.9 eV against a measured 8.9 (Afanas'ev and Stesmans, 2000), and MgO's barriers on GaN are 2.3 eV for holes and 0.1 for electrons, against a measured 1.2 and 2.8 (Supardan and colleagues, 2019)."], "quench_ps": 15.3, "partly_crystallised": false, "density_g_cm3": 4.464, "optical_permittivity_zz": 3.355, "gap_ev": {"r2scan": 2.191, "hse06": 3.401, "dielectric_dependent_pbe0": 4.605, "dielectric_dependent_pbe0_with_vibrations": 4.228}, "cations": {"Al": {"anions_around": 4.111, "median_bond_angstrom": 1.769}, "Zn": {"anions_around": 3.976, "median_bond_angstrom": 1.987}}, "largest_force_left_ev_angstrom": 0.056, "structure_from_learned_potential": {"lattice_angstrom": [[11.741, 0.0, 0.0], [0.0, 11.741, 0.0], [0.0, 0.0, 11.741]], "sites_fractional": [["O", 0.7237, 0.1643, 0.5725], ["Zn", 0.1818, 0.4012, 0.6047], ["O", 0.6468, 0.3955, 0.1772], ["Zn", 0.6752, 0.8133, 0.1645], ["O", 0.9766, 0.293, 0.0676], ["O", 0.7912, 0.7099, 0.8823], ["O", 0.1959, 0.8907, 0.9117], ["O", 0.3293, 0.1947, 0.4776], ["Al", 0.6697, 0.6449, 0.9431], ["Zn", 0.2632, 0.1987, 0.1305], ["O", 0.9942, 0.137, 0.4767], ["O", 0.5399, 0.7757, 0.395], ["O", 0.8263, 0.874, 0.1658], ["O", 0.508, 0.3172, 0.8487], ["Zn", 0.2339, 0.2886, 0.3876], ["O", 0.7372, 0.2479, 0.9416], ["Zn", 0.9586, 0.4284, 0.4496], ["O", 0.9696, 0.4318, 0.8773], ["Al", 0.1347, 0.4377, 0.2338], ["Zn", 0.895, 0.565, 0.2252], ["Al", 0.7143, 0.3145, 0.5735], ["Zn", 0.9488, 0.032, 0.767], ["Zn", 0.8168, 0.918, 0.5195], ["Zn", 0.1377, 0.679, 0.1141], ["Zn", 0.3395, 0.7918, 0.9114], ["Al", 0.9645, 0.81, 0.2149], ["O", 0.1278, 0.4918, 0.0903], ["Al", 0.2306, 0.68, 0.6633], ["Zn", 0.2898, 0.5274, 0.0117], ["Al", 0.4212, 0.3602, 0.9596], ["O", 0.5695, 0.0912, 0.0333], ["O", 0.7531, 0.3648, 0.7077], ["O", 0.639, 0.9402, 0.5516], ["O", 0.1002, 0.7284, 0.268], ["Al", 0.478, 0.9947, 0.103], ["O", 0.3415, 0.111, 0.8666], ["O", 0.9894, 0.4389, 0.2771], ["O", 0.9548, 0.175, 0.846], ["O", 0.4526, 0.4989, 0.0039], ["Al", 0.068, 0.808, 0.9173], ["Zn", 0.0333, 0.002, 0.4053], ["O", 0.0575, 0.6604, 0.8916], ["O", 0.8504, 0.1993, 0.2722], ["O", 0.2772, 0.6878, 0.0316], ["Zn", 0.5571, 0.5358, 0.1322], ["Zn", 0.5798, 0.1807, 0.8916], ["Zn", 0.8384, 0.162, 0.4432], ["Zn", 0.0764, 0.171, 0.6064], ["O", 0.2814, 0.3926, 0.8972], ["Zn", 0.5666, 0.8721, 0.9095], ["O", 0.5947, 0.2058, 0.3186], ["O", 0.7163, 0.9346, 0.933], ["O", 0.5709, 0.079, 0.7528], ["O", 0.1467, 0.1542, 0.9974], ["Zn", 0.4136, 0.6981, 0.4769], ["O", 0.9846, 0.5934, 0.4771], ["Zn", 0.5077, 0.2856, 0.197], ["O", 0.1726, 0.5414, 0.6864], ["O", 0.452, 0.8575, 0.038], ["Zn", 0.8658, 0.0323, 0.2298], ["Zn", 0.7977, 0.8517, 0.8056], ["O", 0.571, 0.345, 0.5378], ["Zn", 0.7357, 0.0916, 0.0102], ["Al", 0.9991, 0.431, 0.0248], ["Zn", 0.2166, 0.2316, 0.862], ["O", 0.2533, 0.6933, 0.5155], ["O", 0.6911, 0.4996, 0.9252], ["Zn", 0.3379, 0.4833, 0.7695], ["O", 0.0813, 0.0179, 0.6729], ["Al", 0.4941, 0.6696, 0.7371], ["O", 0.3342, 0.043, 0.6543], ["O", 0.7618, 0.7434, 0.5118], ["O", 0.9568, 0.8952, 0.8678], ["O", 0.1057, 0.3517, 0.4762], ["O", 0.1605, 0.2857, 0.2346], ["O", 0.9636, 0.8428, 0.4835], ["O", 0.8968, 0.0706, 0.0585], ["O", 0.5205, 0.7352, 0.61], ["Zn", 0.2592, 0.0218, 0.989], ["O", 0.567, 0.9334, 0.2157], ["O", 0.8055, 0.3518, 0.4553], ["O", 0.8783, 0.7047, 0.2964], ["Zn", 0.0962, 0.8746, 0.575], ["Al", 0.6764, 0.0454, 0.6508], ["Zn", 0.6251, 0.4239, 0.7964], ["O", 0.345, 0.8261, 0.2713], ["Al", 0.6217, 0.7947, 0.5197], ["O", 0.2253, 0.5167, 0.3193], ["O", 0.4354, 0.5911, 0.2265], ["O", 0.431, 0.8886, 0.8099], ["O", 0.8067, 0.9731, 0.6927], ["Zn", 0.9876, 0.2667, 0.2338], ["Zn", 0.136, 0.6328, 0.4106], ["Al", 0.4284, 0.0307, 0.7708], ["O", 0.4627, 0.0091, 0.4018], ["Zn", 0.0652, 0.5274, 0.7975], ["O", 0.6471, 0.6729, 0.0898], ["Al", 0.47, 0.885, 0.3234], ["Al", 0.4742, 0.4491, 0.5785], ["Al", 0.8939, 0.71, 0.4489], ["O", 0.351, 0.3815, 0.6347], ["O", 0.3446, 0.6591, 0.7645], ["O", 0.517, 0.5216, 0.7049], ["Zn", 0.3261, 0.025, 0.4857], ["Al", 0.9938, 0.1654, 0.9907], ["Zn", 0.8708, 0.9071, 0.011], ["O", 0.3967, 0.2796, 0.0801], ["Zn", 0.3196, 0.2139, 0.6433], ["O", 0.7842, 0.0095, 0.3808], ["O", 0.0229, 0.9457, 0.2554], ["Zn", 0.9047, 0.6192, 0.9415], ["Zn", 0.3969, 0.7309, 0.1455], ["O", 0.016, 0.7876, 0.0667], ["Al", 0.3776, 0.5006, 0.328], ["Zn", 0.8523, 0.3028, 0.8228], ["O", 0.8845, 0.5176, 0.0719], ["O", 0.339, 0.0484, 0.1304], ["Zn", 0.6241, 0.0474, 0.3731], ["Zn", 0.7297, 0.3843, 0.0341], ["O", 0.433, 0.5336, 0.4638], ["O", 0.1672, 0.2594, 0.7054], ["Zn", 0.1928, 0.8649, 0.3037], ["Zn", 0.7271, 0.3107, 0.3013], ["Zn", 0.2132, 0.9543, 0.7501], ["O", 0.5643, 0.7077, 0.8601], ["O", 0.3947, 0.3522, 0.3164], ["O", 0.1548, 0.7982, 0.7059], ["Zn", 0.4786, 0.2489, 0.4283], ["O", 0.1882, 0.9456, 0.4479]]}, "structure_after_r2scan": {"lattice_angstrom": [[11.362, -0.305, -0.011], [-0.305, 11.798, -0.126], [-0.011, -0.126, 12.04]], "sites_fractional": [["O", 0.7084, 0.1554, 0.5888], ["Zn", 0.1694, 0.3786, 0.5962], ["O", 0.664, 0.3949, 0.1764], ["Zn", 0.6759, 0.8394, 0.1218], ["O", 0.9892, 0.3046, 0.0518], ["O", 0.7432, 0.7228, 0.9057], ["O", 0.1902, 0.8732, 0.9296], ["O", 0.3165, 0.198, 0.4708], ["Al", 0.6069, 0.6385, 0.9493], ["Zn", 0.2715, 0.2156, 0.12], ["O", 0.9847, 0.0993, 0.5195], ["O", 0.5307, 0.7804, 0.3931], ["O", 0.834, 0.8802, 0.1729], ["O", 0.5172, 0.3204, 0.8436], ["Zn", 0.2245, 0.2829, 0.3748], ["O", 0.7402, 0.2544, 0.9405], ["Zn", 0.9582, 0.4268, 0.4406], ["O", 0.9671, 0.428, 0.8701], ["Al", 0.1341, 0.4403, 0.2251], ["Zn", 0.8962, 0.5626, 0.2197], ["Al", 0.71, 0.3039, 0.5791], ["Zn", 0.9605, 0.0189, 0.7744], ["Zn", 0.823, 0.9198, 0.5272], ["Zn", 0.1597, 0.6948, 0.1255], ["Zn", 0.3507, 0.7938, 0.916], ["Al", 0.9671, 0.8085, 0.2209], ["O", 0.1343, 0.5025, 0.0891], ["Al", 0.2126, 0.6567, 0.6497], ["Zn", 0.2982, 0.5293, 0.0151], ["Al", 0.4369, 0.3795, 0.9495], ["O", 0.5761, 0.1314, 0.0647], ["O", 0.763, 0.363, 0.7051], ["O", 0.642, 0.9363, 0.5595], ["O", 0.1038, 0.7287, 0.272], ["Al", 0.4801, 0.0148, 0.1061], ["O", 0.3617, 0.1129, 0.8704], ["O", 0.9846, 0.438, 0.2694], ["O", 0.9591, 0.1677, 0.8431], ["O", 0.4791, 0.5227, 0.9858], ["Al", 0.0527, 0.7969, 0.9376], ["Zn", 0.0393, 0.994, 0.4165], ["O", 0.0146, 0.6571, 0.8944], ["O", 0.8604, 0.1948, 0.28], ["O", 0.297, 0.6892, 0.0357], ["Zn", 0.5659, 0.5212, 0.1468], ["Zn", 0.5645, 0.1829, 0.9067], ["Zn", 0.8599, 0.1705, 0.45], ["Zn", 0.0964, 0.1419, 0.6257], ["O", 0.2884, 0.3988, 0.9003], ["Zn", 0.5739, 0.8965, 0.8951], ["O", 0.5957, 0.2046, 0.3203], ["O", 0.7159, 0.9456, 0.9765], ["O", 0.5813, 0.0379, 0.7879], ["O", 0.1598, 0.1552, 0.9889], ["Zn", 0.4061, 0.6952, 0.4735], ["O", 0.9726, 0.5903, 0.4676], ["Zn", 0.5255, 0.2624, 0.1795], ["O", 0.1428, 0.52, 0.6743], ["O", 0.4463, 0.9161, 0.9975], ["Zn", 0.8661, 0.029, 0.2482], ["Zn", 0.7895, 0.8519, 0.8282], ["O", 0.5681, 0.3448, 0.5405], ["Zn", 0.7444, 0.1123, 0.023], ["Al", 0.0041, 0.4445, 0.0113], ["Zn", 0.2356, 0.2229, 0.8567], ["O", 0.244, 0.684, 0.5107], ["O", 0.6952, 0.5136, 0.9244], ["Zn", 0.303, 0.4741, 0.7632], ["O", 0.1019, 0.9924, 0.69], ["Al", 0.4836, 0.6688, 0.7275], ["O", 0.4015, 0.0852, 0.6375], ["O", 0.7533, 0.7389, 0.5057], ["O", 0.9527, 0.8922, 0.8854], ["O", 0.0928, 0.3363, 0.4654], ["O", 0.1597, 0.2914, 0.2215], ["O", 0.9633, 0.8381, 0.4818], ["O", 0.9104, 0.089, 0.0676], ["O", 0.5104, 0.7379, 0.6063], ["Zn", 0.2713, 0.0174, 0.9872], ["O", 0.5628, 0.9345, 0.2003], ["O", 0.8065, 0.3326, 0.4612], ["O", 0.8734, 0.7008, 0.2921], ["Zn", 0.1031, 0.8584, 0.5741], ["Al", 0.6773, 0.0339, 0.6676], ["Zn", 0.6389, 0.4316, 0.7881], ["O", 0.3493, 0.8252, 0.2496], ["Al", 0.6157, 0.7945, 0.5163], ["O", 0.2234, 0.5132, 0.322], ["O", 0.4307, 0.5686, 0.2189], ["O", 0.3727, 0.8862, 0.7744], ["O", 0.8064, 0.9625, 0.7109], ["Zn", 0.9835, 0.2659, 0.2065], ["Zn", 0.1285, 0.6287, 0.4006], ["Al", 0.4228, 0.0278, 0.765], ["O", 0.4665, 0.008, 0.397], ["Zn", 0.0334, 0.5462, 0.7837], ["O", 0.5936, 0.6928, 0.091], ["Al", 0.4754, 0.8881, 0.3137], ["Al", 0.4841, 0.4604, 0.5765], ["Al", 0.885, 0.7065, 0.4418], ["O", 0.3493, 0.3982, 0.627], ["O", 0.3314, 0.6365, 0.7416], ["O", 0.5417, 0.5333, 0.6978], ["Zn", 0.3371, 0.0331, 0.4936], ["Al", 0.006, 0.1739, 0.9826], ["Zn", 0.8859, 0.9289, 0.0279], ["O", 0.4102, 0.3092, 0.0728], ["Zn", 0.3508, 0.2337, 0.6323], ["O", 0.7882, 0.0159, 0.3967], ["O", 0.0344, 0.9448, 0.2667], ["Zn", 0.8517, 0.6104, 0.9364], ["Zn", 0.4251, 0.7166, 0.1508], ["O", 0.0204, 0.7812, 0.0811], ["Al", 0.3779, 0.4903, 0.3295], ["Zn", 0.8572, 0.2957, 0.8194], ["O", 0.8815, 0.5139, 0.0682], ["O", 0.3402, 0.0682, 0.1334], ["Zn", 0.6283, 0.0598, 0.4093], ["Zn", 0.7423, 0.3932, 0.0291], ["O", 0.4439, 0.5336, 0.4576], ["O", 0.1883, 0.2507, 0.7053], ["Zn", 0.2026, 0.8706, 0.3069], ["Zn", 0.7345, 0.3049, 0.3039], ["Zn", 0.2058, 0.8991, 0.7665], ["O", 0.5216, 0.7265, 0.8602], ["O", 0.3907, 0.3451, 0.31], ["O", 0.1253, 0.7618, 0.6978], ["Zn", 0.4731, 0.2558, 0.4174], ["O", 0.1986, 0.9384, 0.4562]]}, "run_times": ["r²SCAN and HSE06 on the channel's crystal in our DFT code (4 atoms): 11 s on 16 vCPUs (Intel Xeon).", "melt, quench and vibrations of the glass with PET-MAD, 6 runs (129 atoms): 1,602 to 2,040 s each on 4 vCPUs (AMD EPYC, Intel Xeon).", "r²SCAN relaxation of the glass in our DFT code, 6 runs (129 atoms): 251 to 1,633 s each on 16 vCPUs (Intel Xeon).", "levels of the glass in our DFT code, once with HSE06 and twice with dielectric-dependent PBE0, 6 runs (129 atoms): 436 to 1,385 s each on 16 vCPUs (Intel Xeon).", "melt and quench of the insulator on the channel with PET-MAD, 10 runs (319 atoms): 819 to 1,285 s each on 16 vCPUs (AMD EPYC, Intel Xeon).", "r²SCAN relaxation of the stack in our DFT code, 10 runs (409 atoms): 409 to 1,229 s each on 16 vCPUs (Intel Xeon)."]}